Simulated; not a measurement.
{"formula": "Y3C4", "space_group": "P4/mnc", "property": "vacancy", "of": {"defect": "Y vacancy", "site": ["Y", "16i", 0.0998, 0.7117, 0.1466], "charge": 0}, "method": {"name": "r²SCAN supercell, relaxed in a fixed cell", "program": "dft", "known_error": "In 25 pure metals the vacancy's energy was 0.3 eV from the measured one on average and up to 1.1 eV off; no alloy or metallic compound was checked, and of magnetic compounds only two oxides, whose O vacancies were 0.3 and 0.9 eV too high."}, "notes": ["It is in a supercell of 70 atoms that repeats every 8.1 Å.", "Its cell was run without spin, so no moment was looked for.", "In the compound the chemical potential of Y is at most its element's, and wherever it is lower, the vacancy costs less by as much.", "An element's sites are numbered in the order in which the structure lists them."], "values": {"formation_energy_with_its_atom_put_in_its_element_eV": 3.73, "the_same_with_no_atom_moved_eV": 5.9, "element_as": "hcp Y (space group P6_3/mmc, ferromagnetic in r²SCAN, unlike the real metal; the moments lower that metal by about 40 meV per Y atom)", "change_of_net_moment_muB": null}, "structure": {"cell": {"a": 8.118, "c": 16.002}, "sites": [["Y", "2a", 0, 0, 0], ["Y", "4e", 0, 0, 0.3127], ["Y", "8h", 0.202, 0.4044, 0], ["Y", "16i", 0.0998, 0.7117, 0.1466], ["C", "4e", 0, 0, 0.1573], ["C", "4e", 0, 0, 0.4595], ["C", "8g", 0.3503, 0.8503, 0.25], ["C", "8h", 0.1058, 0.6954, 0], ["C", "16i", 0.0982, 0.3064, 0.3264]], "relaxed_in": "r²SCAN", "starting_structure": "a calculated one from the Materials Project"}, "ground_state": {"method": "r²SCAN", "program": "dft", "energy_above_hull_meV_per_atom": 0, "magnetic_order": "none"}, "notes_on_the_results": {"notes": ["Of the sites that DFT relaxed, the cheapest is Y4.", "Relaxing moves the nearest atoms: 6 C by between 1.01 Å inwards and 0.44 Å outwards. That counts only the distance from the site, and the whole move is up to 2.61 Å. The distances that shorten by 0.4 Å or more, to under 3.6 Å, are 1 C–C from 3.63 to 1.28 Å, 1 C–Y from 4.45 to 2.52 Å, 1 C–Y from 3.30 to 2.80 Å, 1 C–Y from 5.69 to 3.30 Å, 1 C–Y from 4.45 to 3.39 Å, 1 C–Y from 5.46 to 3.56 Å and 2 more, which may include new bonds.", "A learned potential (PET-OMat) gave DFT its first guesses. It also pushed the atoms around this vacancy to look for other minima, and the lowest that it reached in that way led DFT to the form that counts. Such a search can miss a still lower one. Two further starting structures for DFT had two opposite C inside the vacancy as a dimer, which published calculations find lowest in rock-salt carbides of Ti, Zr, Hf and V, though not of Nb or Ta (Smirnova et al., arXiv:2310.04841). Those gave no lower form. Also relaxed: Y4 from its first guess, 0.51 eV higher (its largest move is C's 0.33 Å); Y3, 1.56 eV higher (its largest move is C's 0.36 Å); Y1 from its first guess, 3.77 eV higher (its largest move is C's 0.16 Å); Y1 from a starting structure with a dimer, 5.20 eV higher; Y1 from a starting structure with a dimer, 5.58 eV higher. That comparison is only on the relaxation's coarser k-points. A further site was relaxed only with that potential, which puts Y2 higher, though it can misrank them."]}, "run_times": {"this_property": ["The learned potential PET-OMat, relaxations of a supercell with a vacancy (69 atoms, 4 defect positions): 95 s on 16 vCPUs (AMD EPYC).", "r²SCAN relaxation in a fixed cell, 9 runs (16 k-points): from 27 s (69 atoms, 7 steps) to 75 s (69 atoms, 9 steps) on 16 vCPUs (AMD EPYC), summing to 8.0 min.", "r²SCAN single point, 6 runs: from 15 s (70 atoms, 16 k-points) to 4.3 min (69 atoms, 150 k-points) on 16 vCPUs (AMD EPYC), summing to 6.9 min.", "Together these used 4.4 vCPU-hours.", "Its runs, timed or not, include those on the perfect crystal, but not any shared ones behind its element's energy."]}}